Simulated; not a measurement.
{"formula": "ZrTiTa2", "space_group": "F-43m", "property": "optical response and colour of a metal", "method": {"name": "r²SCAN", "program": "dft", "known_error": "In our tests on 21 metals, its reflectance near 633 nm missed the measured one by 4 percentage points in the median, but by 19 to 28 in copper, TiN and AuAl₂, and in an earlier test by 38 in VN."}, "notes": ["The spectrum is that of independent particles, without local fields or spin–orbit coupling. The free electrons' damping isn't calculated, but taken as 0.1 eV. The transitions between bands are smeared by 0.1 eV, and their lifetimes, which would smooth peaks and dips, are left out.", "A reflectance is a flat surface's at normal incidence, and the colour is that of its mirror reflection in daylight. They and ε are means over polarisations. The film is free-standing and has that mean ε, and the sunlight is AM1.5G. The sphere is far smaller than the wavelength, and a value for a range is a mean over photon energy. The dip is the lowest clear local minimum from 390 to 750 nm, and its place is only rough.", "These are the figures of the magnetic order that is given, and can change much with that order. The plasma energy and colour can be far off if the moments are false.", "The lowest plasmon is taken as the first energy at which ε₁ rises through zero with an ε₂ under 2, or under 5 if that zero is sharp. The strongest peak of energy loss can lie far higher. Over 8 eV ε₁ often grazes zero, so the plasmon can be many eV wide, and another zero could have counted. Its energy hasn't been tested against measurement.", "The remaining notes are on the crystal's structure and ground state.", "r²SCAN can give a metal moments that are too large, or that the real one lacks, and can choose the wrong order."], "values": {"unscreened_plasma_energy_of_free_electrons_eV": 5.75, "lowest_plasmon_eV": 13.12, "interband_onset_eV": null, "reflectance_percent": {"450 nm": 44, "550 nm": 41, "633 nm": 52, "650 nm": 55}, "permittivity_at_633_nm": {"ε1": -3.7, "ε2": 11}, "dip_in_reflectance": {"wavelength_nm": 520, "reflectance_percent": 39}, "interband_ε2": {"0.5 eV": 67, "0.75 eV": 43, "1 eV": 38, "1.25 eV": 28, "1.5 eV": 15, "2 eV": 10, "3 eV": 15, "5 eV": 12}, "plasmonic_quality_−ε1/ε2_at_633_nm": 0.35, "colour_CIELAB": {"L*": 71, "a*": 9, "b*": -1, "C*": 9}, "sunlight_absorbed_by_an_opaque_piece_percent": 38, "daylight_through_a_10_nm_film_percent": 39, "absorption_of_a_small_sphere_in_water_um2_per_um3": {"400 to 700 nm": 17, "700 to 1350 nm": 5.1}, "mean_interband_ε2_from_800_to_2500_nm": 35}, "structure": {"cell": {"a": 6.735}, "sites": [["Zr", "4a", 0, 0, 0], ["Ti", "4c", 0.25, 0.25, 0.25], ["Ta", "4b", 0.5, 0.5, 0.5], ["Ta", "4d", 0.75, 0.75, 0.75]], "relaxed_in": "r²SCAN", "starting_structure": "a calculated one from the Open Quantum Materials Database"}, "ground_state": {"method": "r²SCAN", "program": "dft", "energy_above_hull_meV_per_atom": 114, "magnetic_order": "ferromagnetic"}, "notes_on_the_results": {"notes": ["The mean ε₁ first rises through zero at 2.16 eV, but with an ε₂ of 10 that is too damped to count as a plasmon. The lowest zero that is sharp, or has little loss, is the plasmon at 13.12 eV.", "Up to 8 eV, the mean ε₂ of the transitions between bands has local peaks of 15 at 3.2 eV and 18 at 4.5 eV. It is already over 1 at 0.3 eV, the lowest energy that is looked at, so no onset is given. A clear window, in which it stays under 1 just above the plasmon, is looked for only where the plasmon lies under 5 eV.", "Between 0.5 and 5 eV, a small sphere of it in water absorbs with its most prominent peak at 2.06 eV, where its cross-section for each volume is 21 μm² per μm³ and ε is −1.7 + 10i. By 5 eV that cross-section has risen further, to 43. The sphere's plasmon needs ε₁ near −3.5 and a small ε₂."]}, "run_times": {"this_property": ["r²SCAN single point with independent-particle optics (4 atoms, 3,456 k-points, 71 bands, k·p interpolation between the k-points, spin-polarised): 2.5 min on 4 vCPUs (Intel Xeon)."]}}